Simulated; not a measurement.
{"formula": "InPO4·H2O", "space_group": "P-1", "property": "effective masses", "method": {"name": "r²SCAN without spin–orbit coupling or phonons, as the bare bands' conductivity masses, averaged over each edge's carriers at 300 K", "program": "The DFT code and BoltzTraP2 26.3.1", "known_error": "We have no test on bands as narrow as its holes', whose masses depend strongly on the functional, and whose real carriers often hop as small polarons, while in our tests the electrons' masses of 12 semiconductors were 8% off HSE06's."}, "notes": ["A carrier's mass is the harmonic mean over directions.", "The distance to the next band is the least at one k-point, among the states within 0.1 eV of the edge.", "Coordinates of k are in the reciprocal axes of the conventional cell.", "The remaining notes are on the crystal's structure and ground state.", "The gap in r²SCAN is typically 20 to 30% too narrow, by our tests."], "values": {"electron_mass_mₑ": 0.47, "electron_masses_by_direction_mₑ": {"at 27° from [01−1]": 0.43, "at 20° from [1−1−1]": 0.48, "at 13° from [111]": 0.51}, "electron_density_of_states_mass_mₑ": 0.47, "effective_density_of_conduction_states_at_300_K_per_cm3": 8e+18, "conduction_bottom_at": "Γ", "distance_to_the_next_conduction_band_eV": 1.63, "hole_mass_mₑ": 5.9, "hole_masses_by_direction_mₑ": {"at 8° from [111]": 3.6, "at 15° from [01−1]": 5.6, "at 15° from a": 20}, "hole_density_of_states_mass_mₑ": 6.5, "effective_density_of_valence_states_at_300_K_per_cm3": 4.2e+20, "valence_top_at": "zone-boundary point k = (0.5, 0, −0.5)", "distance_to_the_next_valence_band_eV": 0.1}, "structure": {"cell": {"a": 5.453, "b": 5.531, "c": 6.563, "alpha": 97.44, "beta": 94.6, "gamma": 107.34}, "sites": [["In", "2i", 0.1404, 0.232, 0.2204], ["H", "2i", 0.4072, 0.8532, 0.2537], ["H", "2i", 0.4161, 0.8735, 0.7868], ["P", "2i", 0.2316, 0.3762, 0.7447], ["O", "2i", 0.0839, 0.271, 0.5307], ["O", "2i", 0.1392, 0.1604, 0.8816], ["O", "2i", 0.1714, 0.618, 0.8413], ["O", "2i", 0.4232, 0.0365, 0.2651], ["O", "2i", 0.4733, 0.5645, 0.2507]], "relaxed_in": "r²SCAN", "starting_structure": "a measured one from the Crystallography Open Database"}, "ground_state": {"method": "r²SCAN", "program": "dft", "energy_above_hull_meV_per_atom": 0, "magnetic_order": "none"}, "run_times": {"this_property": ["r²SCAN single point with band energies, 5 runs (18 atoms, 60 k-points): from 8 s (bands at 162 k-points) to 17 s (bands at 320 k-points) on 16 vCPUs (AMD EPYC), summing to 57 s.", "BoltzTraP2, band interpolation and Boltzmann transport (18 atoms, 6 bands, 679 irreducible k-points): 11 s on 4 vCPUs (Intel Xeon).", "Together these used 16 vCPU-minutes."]}}